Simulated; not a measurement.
{"material": "amorphous SiO₂/largely crystalline HfO₂ with an oxide layer of 75% Sr and 25% Pr", "family": "dipole layers between amorphous silica and largely crystalline hafnia", "design": {"dopant": "Sr", "codopant": "Pr", "share": 25}, "added_cations_1e14_per_cm2": {"Pr": 1.81, "Sr": 5.44}, "method": "Learned potentials made this structure. NEP89 quenched the two films, and PET-MAD relaxed them, and then, with every mass set to 25 u, melted the middle of the stack at 5000 K, held it at 3200 K for 4.5 ps, cooled it to 1400 K in 9 ps and then to 100 K, and relaxed it. r²SCAN in our DFT code at 500 eV (PAW, Γ point, dipole correction) then relaxed it for up to 12 steps, towards 0.12 eV/Å. Atoms tagged 0 stayed where the potentials put them, and those tagged 2 moved as one body. The undoped stacks' and crystalline oxides' values were calculated beforehand in our DFT code, with the same PAW files. A threshold shift is the vacuum step of a blank, which is the same stack with a layer of HfO₂, less this stack's. The learned potential is poor for open 4f shells, so it melted La in place of Pr, and only the DFT relaxation tells the two apart. There Pr is trivalent, with its 4f electrons held in the core, so their levels are left out of the gap.", "check_against_measurements": "This method missed its check: for six elements, differences between mean shifts were 0.32 V off, where 0.25 was allowed and predicting no change gives 0.44. That supports a large change's direction, and not its size. The other quantities are unchecked. No measured shift was compared for Pr. Measured with Sr alone, in other stacks: the most negative of five caps of unknown dose (Kirsch et al., Applied Physics Letters, 2008), whose shifts were 0.25 to 0.6 V in size (Sivasubramani et al., VLSI Symposium 2007).", "limits": "There is no silicon channel, gate metal or fixed charge, and the layer was put at the interface by hand. The potentials have no explicit long-range electrostatics. PET-MAD's energies favour large dipoles more than r²SCAN's do, so it probably exaggerates differences between layers. The slab's free faces can set its gap. The melt's height is fixed by an assumed volume for each oxide, which the added thickness mostly repeats.", "note": "This is one small glass. Its step scatters from glass to glass by 0.6 to 1.2 V, depending on the layer, so only the mean of many is a prediction. A state's shares are as our DFT code divides it among the atoms, and another division would give other shares.", "caution": "Some of these results are doubtful; see the notes after them.", "zero_of_the_shifts": "The blank only adds HfO₂ to HfO₂, which should shift nothing, yet its vacuum step lies 0.26 ± 0.05 V from that of the stack with no layer, for an unknown cause. So the zero of these shifts is unsure by about that much, and those from the blank were mostly more negative than the measured ones.", "threshold_shift_of_all_cells_V": {"mean": -0.888, "standard_error": 0.077, "cells": 127, "mean_from_the_stack_with_no_layer": -0.621}, "r2SCAN": {"vacuum_step_hafnia_less_silica_eV": 0.355, "slab_gap_eV": 3.445, "highest_filled_state_shares": {"O": 0.94, "Si": 0.0, "Hf": 0.05, "Sr": 0.01, "Pr": 0.0}, "lowest_empty_state_shares": {"O": 0.68, "Si": 0.26, "Hf": 0.0, "Sr": 0.05, "Pr": 0.0}, "threshold_shift_V": -2.251, "largest_force_left_eV_per_angstrom": 0.094, "dopants": {"Pr": {"effective_coordination_number": 4.79, "oxygen_bond_angstrom": 2.352, "share_of_its_oxygens_on_Si": 0.33, "share_of_its_oxygens_on_Hf": 0.67}, "Sr": {"effective_coordination_number": 5.92, "oxygen_bond_angstrom": 2.536, "share_of_its_oxygens_on_Si": 0.58, "share_of_its_oxygens_on_Hf": 0.58}}, "Si_O_Si_bridges": 42, "oxygens_on_one_Si": 12, "O_O_bonds": 0}, "structure_from_the_learned_potentials": {"cell_angstrom": [10.5, 10.5, 29.0], "elements": "O O O O Si Si O Si Si Si Si O O Si O O O O Si O O O Si O O O Si Si O Si Si Si Si O O O O Si O O O Si O Si O O O O Si O O O O O O Si Si O Si O O O O O Si O O O O Si O O Hf O O O O O O O O O O O O O O Hf O Hf O Hf O O Hf O O O O O Hf Hf O Hf O O O O O Hf O Hf Hf Hf O Hf O Hf O Hf O O O O O O Hf Hf Hf O Hf O O O Hf Hf Hf O O O O Hf Hf O Sr Sr O O O Sr O O Sr O Pr Sr Pr O Sr O O", "tags": "11100110101111110100100100100100010101110111101110000011010011101010010111211112112221122211221212112121222222211222121212121112221211212112111211111111111111111", "positions_angstrom": [[1.508, 5.616, 16.239], [1.377, 7.92, 14.23], [9.386, 7.106, 13.852], [1.158, 9.436, 7.219], [10.282, 9.322, 8.025], [0.133, 0.042, 12.911], [7.836, 3.577, 10.165], [3.871, 9.848, 6.534], [1.755, 5.215, 12.461], [7.702, 5.45, 6.485], [3.895, 0.178, 9.446], [4.627, 6.806, 11.003], [1.734, 4.23, 11.145], [1.828, 9.307, 14.965], [3.329, 5.463, 12.848], [1.114, 2.344, 9.406], [6.388, 6.367, 6.286], [4.468, 1.35, 15.128], [8.786, 3.986, 8.878], [4.925, 8.612, 6.364], [10.241, 4.506, 9.339], [4.45, 1.598, 8.855], [5.206, 7.167, 7.046], [0.344, 1.026, 11.586], [5.641, 7.363, 8.612], [8.546, 9.056, 5.446], [1.278, 4.197, 15.416], [4.771, 2.083, 7.342], [7.656, 3.997, 5.75], [1.266, 4.001, 9.593], [1.164, 9.407, 5.608], [3.706, 4.853, 7.942], [9.131, 0.048, 5.848], [4.876, 4.949, 9.099], [3.899, 6.18, 7.006], [5.561, 6.812, 13.562], [9.299, 10.493, 7.478], [4.823, 6.014, 12.418], [7.198, 9.968, 11.851], [9.342, 0.605, 13.656], [9.624, 7.906, 7.565], [1.022, 0.828, 10.099], [0.908, 6.534, 12.103], [7.167, 4.58, 11.384], [4.901, 10.042, 10.525], [0.422, 7.996, 5.199], [5.803, 9.503, 15.829], [5.591, 4.57, 11.984], [5.569, 6.278, 9.789], [3.931, 3.467, 7.11], [6.352, 2.299, 7.21], [4.395, 0.877, 6.298], [0.125, 0.099, 5.142], [2.744, 9.601, 5.349], [8.06, 4.156, 12.624], [4.718, 10.286, 14.908], [9.46, 7.758, 5.929], [5.044, 9.994, 13.307], [7.792, 2.586, 6.556], [8.871, 6.288, 5.709], [7.022, 5.968, 10.508], [10.42, 3.429, 15.839], [10.453, 9.024, 12.348], [8.246, 1.367, 5.566], [5.71, 0.049, 11.881], [8.867, 2.793, 7.767], [2.551, 0.41, 10.324], [2.251, 5.004, 8.64], [7.91, 5.144, 8.091], [0.203, 7.6, 13.121], [3.472, 9.816, 8.121], [0.183, 10.057, 9.466], [9.554, 0.677, 19.722], [0.564, 7.489, 18.478], [1.419, 9.489, 23.855], [5.572, 9.658, 19.237], [0.169, 2.362, 19.952], [7.559, 2.399, 16.296], [2.588, 3.235, 15.648], [6.662, 5.991, 23.858], [3.131, 9.41, 20.16], [5.319, 4.113, 15.086], [1.734, 7.739, 22.038], [9.477, 9.494, 23.806], [9.473, 5.998, 23.813], [8.346, 9.477, 20.269], [8.225, 2.402, 20.164], [5.514, 0.741, 23.427], [4.264, 4.248, 21.845], [8.106, 5.994, 22.336], [5.236, 1.616, 17.74], [4.524, 7.847, 19.571], [4.264, 0.741, 21.84], [6.989, 4.243, 22.042], [4.49, 3.074, 16.498], [6.988, 0.742, 22.042], [5.662, 6.003, 19.84], [4.22, 6.001, 23.803], [8.565, 6.014, 20.132], [3.071, 6.007, 20.092], [5.518, 4.243, 23.43], [4.354, 0.85, 19.583], [6.988, 7.743, 22.045], [4.518, 4.226, 19.719], [1.737, 0.741, 22.038], [9.516, 0.743, 21.852], [9.476, 2.492, 23.807], [6.663, 9.493, 23.858], [1.734, 4.245, 22.033], [2.852, 9.49, 22.322], [4.221, 9.494, 23.795], [6.965, 9.3, 17.593], [1.701, 9.49, 18.459], [0.271, 0.741, 23.433], [9.515, 4.245, 21.853], [5.513, 7.742, 23.431], [0.37, 9.534, 19.999], [0.272, 4.242, 23.434], [8.326, 4.186, 18.26], [0.269, 7.74, 23.436], [8.272, 7.795, 18.25], [1.418, 5.988, 23.856], [7.475, 6.104, 16.321], [1.418, 2.495, 23.849], [3.377, 4.368, 17.944], [3.154, 2.563, 20.149], [7.033, 2.492, 18.384], [2.854, 5.993, 22.325], [8.104, 9.493, 22.334], [4.221, 2.494, 23.794], [9.592, 4.04, 19.821], [6.662, 2.492, 23.854], [7.969, 0.595, 18.224], [8.377, 9.362, 16.08], [8.106, 2.492, 22.333], [9.557, 7.916, 19.816], [2.853, 2.494, 22.32], [5.784, 7.542, 17.857], [5.666, 2.546, 19.972], [9.516, 7.74, 21.852], [0.642, 4.781, 18.905], [2.022, 6.0, 18.285], [7.141, 5.955, 18.36], [4.263, 7.741, 21.842], [4.652, 6.897, 15.832], [9.824, 7.36, 16.291], [5.746, 1.656, 11.966], [0.183, 0.538, 18.01], [2.924, 0.536, 18.191], [4.12, 2.855, 13.219], [3.137, 7.792, 18.032], [3.42, 9.289, 15.145], [7.399, 8.584, 13.818], [1.389, 0.052, 13.966], [9.385, 0.941, 16.099], [8.212, 1.65, 11.759], [7.766, 4.289, 15.097], [1.097, 9.315, 16.375], [1.618, 2.548, 18.163], [5.828, 4.215, 17.898], [1.184, 4.469, 13.766]]}, "structure_after_r2SCAN": {"cell_angstrom": [10.5, 10.5, 29.0], "elements": "O O O O Si Si O Si Si Si Si O O Si O O O O Si O O O Si O O O Si Si O Si Si Si Si O O O O Si O O O Si O Si O O O O Si O O O O O O Si Si O Si O O O O O Si O O O O Si O O Hf O O O O O O O O O O O O O O Hf O Hf O Hf O O Hf O O O O O Hf Hf O Hf O O O O O Hf O Hf Hf Hf O Hf O Hf O Hf O O O O O O Hf Hf Hf O Hf O O O Hf Hf Hf O O O O Hf Hf O Sr Sr O O O Sr O O Sr O Pr Sr Pr O Sr O O", "tags": "11100110101111110100100100100100010101110111101110000011010011101010010111211112112221122211221212112121222222211222121212121112221211212112111211111111111111111", "positions_angstrom": [[1.345, 5.311, 16.021], [1.417, 7.691, 13.942], [9.388, 6.972, 13.583], [1.158, 9.436, 7.219], [10.282, 9.322, 8.025], [0.156, -0.138, 12.756], [7.828, 3.541, 10.133], [3.871, 9.848, 6.534], [1.727, 5.055, 12.329], [7.702, 5.45, 6.485], [3.91, 0.165, 9.437], [4.564, 6.727, 10.956], [1.813, 4.034, 11.047], [1.832, 9.05, 14.741], [3.275, 5.33, 12.785], [1.106, 2.283, 9.275], [6.388, 6.367, 6.286], [4.391, 1.106, 14.902], [8.786, 3.986, 8.878], [4.925, 8.612, 6.364], [10.252, 4.469, 9.329], [4.45, 1.598, 8.855], [5.206, 7.167, 7.046], [0.349, 0.976, 11.524], [5.641, 7.363, 8.612], [8.546, 9.056, 5.446], [1.154, 3.91, 15.182], [4.771, 2.083, 7.342], [7.656, 3.997, 5.75], [1.277, 3.931, 9.521], [1.164, 9.407, 5.608], [3.706, 4.853, 7.942], [9.131, 0.048, 5.848], [4.908, 4.928, 9.049], [3.899, 6.18, 7.006], [5.56, 6.622, 13.455], [9.299, 10.493, 7.478], [4.761, 5.865, 12.334], [7.264, 9.842, 11.687], [9.357, 0.36, 13.526], [9.624, 7.906, 7.565], [1.044, 0.807, 10.051], [0.878, 6.333, 11.843], [7.108, 4.505, 11.344], [4.923, 9.933, 10.425], [0.422, 7.996, 5.199], [5.766, 9.292, 15.695], [5.508, 4.436, 11.823], [5.564, 6.257, 9.775], [3.931, 3.467, 7.11], [6.352, 2.299, 7.21], [4.395, 0.877, 6.298], [0.125, 0.099, 5.142], [2.744, 9.601, 5.349], [7.961, 4.047, 12.596], [4.703, 10.046, 14.741], [9.46, 7.758, 5.929], [5.118, 9.764, 13.159], [7.792, 2.586, 6.556], [8.871, 6.288, 5.709], [7.002, 5.931, 10.517], [10.29, 3.11, 15.538], [10.518, 8.88, 12.093], [8.246, 1.367, 5.566], [5.77, -0.109, 11.772], [8.867, 2.793, 7.767], [2.577, 0.426, 10.322], [2.251, 5.004, 8.64], [7.91, 5.144, 8.091], [0.212, 7.438, 12.855], [3.472, 9.816, 8.121], [0.213, 10.024, 9.446], [9.466, 0.388, 19.484], [0.509, 7.213, 18.247], [1.303, 9.188, 23.603], [5.473, 9.392, 19.017], [0.067, 2.076, 19.692], [7.426, 2.057, 16.062], [2.487, 2.974, 15.384], [6.545, 5.69, 23.606], [3.022, 9.105, 19.903], [5.256, 3.86, 14.863], [1.617, 7.438, 21.786], [9.361, 9.193, 23.554], [9.357, 5.697, 23.561], [8.24, 9.168, 19.994], [8.123, 2.125, 19.912], [5.398, 0.44, 23.175], [4.148, 3.948, 21.593], [7.99, 5.694, 22.084], [5.117, 1.372, 17.52], [4.429, 7.562, 19.349], [4.148, 0.44, 21.588], [6.873, 3.942, 21.79], [4.405, 2.825, 16.272], [6.872, 0.442, 21.79], [5.57, 5.698, 19.619], [4.104, 5.7, 23.551], [8.463, 5.713, 19.88], [2.969, 5.71, 19.846], [5.402, 3.942, 23.178], [4.255, 0.57, 19.341], [6.872, 7.442, 21.793], [4.42, 3.935, 19.488], [1.621, 0.44, 21.786], [9.4, 0.442, 21.6], [9.359, 2.192, 23.555], [6.546, 9.192, 23.606], [1.618, 3.944, 21.78], [2.736, 9.19, 22.07], [4.104, 9.193, 23.543], [6.936, 9.014, 17.434], [1.618, 9.197, 18.222], [0.155, 0.44, 23.181], [9.399, 3.944, 21.601], [5.397, 7.441, 23.179], [0.277, 9.253, 19.765], [0.156, 3.941, 23.182], [8.249, 3.891, 17.971], [0.153, 7.439, 23.184], [8.24, 7.489, 18.01], [1.302, 5.687, 23.604], [7.386, 5.894, 16.115], [1.302, 2.194, 23.597], [3.287, 4.087, 17.687], [3.049, 2.279, 19.888], [6.938, 2.21, 18.152], [2.738, 5.692, 22.073], [7.988, 9.192, 22.082], [4.105, 2.193, 23.542], [9.495, 3.752, 19.573], [6.546, 2.192, 23.602], [7.895, 0.327, 17.994], [8.326, 9.073, 15.886], [7.99, 2.192, 22.081], [9.495, 7.627, 19.583], [2.737, 2.193, 22.068], [5.737, 7.275, 17.694], [5.576, 2.267, 19.742], [9.4, 7.439, 21.6], [0.549, 4.507, 18.678], [1.938, 5.708, 18.046], [7.069, 5.678, 18.164], [4.147, 7.44, 21.59], [4.631, 6.618, 15.69], [9.775, 7.092, 16.055], [5.768, 1.499, 11.879], [0.11, 0.242, 17.772], [2.838, 0.24, 17.937], [4.035, 2.652, 13.036], [3.083, 7.482, 17.776], [3.421, 9.027, 14.925], [7.384, 8.376, 13.663], [1.43, -0.166, 13.775], [9.283, 0.667, 15.919], [8.216, 1.569, 11.76], [7.705, 4.017, 15.003], [1.056, 9.02, 16.124], [1.533, 2.255, 17.932], [5.749, 3.95, 17.649], [1.077, 4.256, 13.55]]}, "notes_on_the_results": {"known_limit": "Where our DFT code holds a lanthanide's 4f shell in the core, it uses pslibrary's PAW files with an added f projector. That projector was set by agreement with VASP, so a repeat in VASP isn't wholly independent. "}, "run_times": ["melt and quench of 2 cells with the learned potential PET-MAD, 64 runs (161 atoms): 2,069 to 5,123 s each on 4 vCPUs (AMD EPYC, Intel Xeon).", "r²SCAN relaxation in our DFT code, 127 runs (161 atoms): 134 to 1,292 s each on 16 vCPUs (AMD EPYC, Intel Xeon).", "HSE06 single point in our DFT code, 4 runs (161 atoms): 418 to 782 s each on 16 vCPUs (AMD EPYC, Intel Xeon)."]}